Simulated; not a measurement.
{"reaction": "NbI2 → NbI + I", "what": "Loss of I from niobium diiodide as a radical, in the gas", "about": "Each species is calculated as one uncharged molecule in vacuum, in its lowest form found, whatever its form in a real solid, liquid or vapour. Molecules are chosen to fill series, and some have never been made.", "series": ["Loss of I from MI2 as a radical, in the gas", "Loss of X from NbX2 as a radical, in the gas", "Loss of I from NbIₙ as a radical, in the gas"], "method": {"program": "The DFT code, in Gaussian basis sets, with all electrons and scalar relativity (X2C).", "structures": "Shapes, conformers and spins were searched with the learned potential OrbMol-v2. The lowest few of each spin were then relaxed in PBE0-D3(BJ), which also gave the harmonic vibrations. That used x2c-TZVPPall on C and H, and the energies' basis on other atoms.", "energies": "Single points on those structures, each with a search for lower electronic states, in x2c-TZVPPall (quadruple zeta from K on) with added diffuse functions, and with no counterpoise correction. Open shells are unrestricted, and so is a singlet where that lowers it. Each species has the spin that is lowest in ωB97M-V, which is the main method. ωB97M(2) is a double hybrid. Its second-order term can fail badly for a partly filled d shell, above all in the first row.", "CCSD(T)": "On restricted Hartree–Fock orbitals, in x2c-TZVPPall, plus MP2's change on going to x2c-QZVPPall with added diffuse functions. Hf to Hg instead have cc-pwCVTZ-PP and cc-pwCVQZ-PP, with core potentials. The valence is correlated, with any shells just under it, and the rest is frozen. It isn't extrapolated to a complete basis.", "thermal_terms": "An ideal gas at 1 bar, of rigid rotors with PBE0-D3(BJ)'s unscaled harmonic vibrations. The entropy of modes under about 100 cm⁻¹ is damped by Grimme's formula. Only one conformer counts, so entropies and free energies of floppy molecules are rough. All the methods share these terms, and the spin–orbit shift.", "charges_and_bond_orders": "Intrinsic charges and spin populations come from the DFT code's own form of intrinsic atomic orbitals, and bond orders are Wiberg–Mayer indices in similar orbitals.", "spin_orbit_coupling": "Its shift is that of self-consistent two-component PBE0, in a triple-zeta basis with spin–orbit core potentials on heavy atoms. A light degenerate radical has its first-order lowering instead, and a free F, Cl or Br atom has its hydride's shift plus that lowering (an atom's from the DFT code's built-in PBE atom)."}, "check_against_measurements": "This reaction counts as unchecked, as the check had too few cases like it. On 30 measured transition metals' bond enthalpies (nearly all to F, Cl or methyl, and none of them to Zr or Hf), ωB97M-V is off by a mean of 18 kJ/mol (4.8%), and passes the marks that were set beforehand.", "check_of_the_search": "Of 139 random reactions that were searched again, with 2.5 times the effort and other random starts, 0 of 263 species and 2 of 32 saddles came out over 4 kJ/mol lower. The largest fall in a barrier was 41 kJ/mol (13%). The reaction enthalpies moved by a mean of 0.1 kJ/mol (0.04%). That leaves out 1 whose repeat hadn't ended.", "doubts": ["Some of these results are doubtful; see the notes after them."], "products_less_reactants": {"enthalpy_at_298_K_kJ_per_mol": {"ωB97M-V": 326.7, "PBE0-D3(BJ)": 337.0, "r²SCAN-D4": 336.8, "ωB97M(2)": 356.6, "CCSD(T)": 356.8}, "agreement": "The 5 values agree on its sign. They span 30 kJ/mol, or 9% of ωB97M-V's.", "its_parts_kJ_per_mol": {"ωB97M-V electronic energy": 357.9, "spin–orbit shift": -32.4, "PBE0-D3(BJ) zero-point energy": -1.3, "heating to 298 K": 2.5}, "PBE0-D3(BJ)_entropy_at_298_K_J_per_mol_K": 114, "ωB97M-V_Gibbs_energy_at_1_bar_kJ_per_mol": {"298 K": 293, "500 K": 268, "700 K": 243}, "D3(BJ)_dispersion's_part_of_PBE0's_value_kJ_per_mol": 5.3}, "the_broken_bond_in_PBE0-D3(BJ)": {"ligand": "I", "distances_Å": {"Nb–I": 2.644}, "bond_order": 1.04, "relaxed_force_constant_N_per_m": 162, "ligand's_intrinsic_charge_e": -0.32, "ligand's_Bader_charge_e": -0.54, "electronic_energy_to_part_the_unrelaxed_fragments_kJ_per_mol": 368, "their_relaxation_afterwards_kJ_per_mol": {"the rest": 0, "the ligand": 0}}, "ceilings_on_the_rate": {"method": "A rough ceiling, as no path was searched: the equilibrium constant, times the rate at which the two products would rejoin if every collision of hard spheres 5 Å across did so, and at most kT/h. A barrier to rejoining, a change of spin or the need to line up makes the real rate lower, perhaps by powers of ten. It's the forward rate alone, in the high-pressure limit, so a small molecule at a reactor's pressure can be far slower, and a surface far faster. The rates aren't checked against measurements, and an error of 10 kJ/mol changes one 8-fold at 300 °C. The methods share their entropies, whose error can be tenfold too, and isn't in the spread.", "200 °C": {"log10_of_the_rate_per_s": {"ωB97M-V": -20.3, "PBE0-D3(BJ)": -21.5, "r²SCAN-D4": -21.4, "ωB97M(2)": -23.6, "CCSD(T)": -23.7}, "spread_across_methods_in_powers_of_ten": 3.3, "in_ωB97M-V": {"set_by": "the products' parting", "ΔH_kJ_per_mol": 328, "log10_of_the_prefactor_of_exp(−ΔH/RT)_per_s": 15.9}}, "300 °C": {"log10_of_the_rate_per_s": {"ωB97M-V": -14.0, "PBE0-D3(BJ)": -14.9, "r²SCAN-D4": -14.9, "ωB97M(2)": -16.7, "CCSD(T)": -16.8}, "spread_across_methods_in_powers_of_ten": 2.7, "in_ωB97M-V": {"set_by": "the products' parting", "ΔH_kJ_per_mol": 328, "log10_of_the_prefactor_of_exp(−ΔH/RT)_per_s": 15.9}}, "400 °C": {"log10_of_the_rate_per_s": {"ωB97M-V": -9.6, "PBE0-D3(BJ)": -10.4, "r²SCAN-D4": -10.3, "ωB97M(2)": -11.9, "CCSD(T)": -11.9}, "spread_across_methods_in_powers_of_ten": 2.3, "in_ωB97M-V": {"set_by": "the products' parting", "ΔH_kJ_per_mol": 328, "log10_of_the_prefactor_of_exp(−ΔH/RT)_per_s": 15.9}}}, "species": [{"species": "NbI2", "name": "niobium diiodide", "formula": "I2Nb", "spin": "quartet", "⟨S²⟩_in_ωB97M-V": 3.765, "spins_tried": ["doublet", "quartet"], "electronic_energies_of_other_low_spins_over_this_one_kJ_per_mol": {"broken-symmetry doublet (a mixture of spins, with ⟨S²⟩ = 1.65 in ωB97M-V)": {"ωB97M-V": 48.2, "PBE0-D3(BJ)": 56.5, "r²SCAN-D4": 49.7, "ωB97M(2)": 58.0}}, "starts_relaxed": {"by the learned potential": 14, "by DFT, until clearly higher": 6}, "in_PBE0-D3(BJ)": {"bonds_to_the_centre": [{"ligand": "I", "count": 2, "distances_Å": {"Nb–I": 2.644}, "bond_order": 1.04, "relaxed_force_constant_N_per_m": 162, "ligand's_intrinsic_charge_e": -0.32}], "angles_degrees": {"I–Nb–I": [167]}, "centre's_charge_e": {"intrinsic": 0.65, "Bader": 1.07}, "centre's_intrinsic_spin_population": 3.19, "dipole_moment_D": 0.45, "highest_filled_level_eV": -6.49, "orbital_gap_eV": 3.16, "zero_point_energy_kJ_per_mol": 2.7, "entropy_at_298_K_J_per_mol_K": 343, "strongest_harmonic_infrared_bands_[cm⁻¹,km/mol]": [[272, 97]], "atoms_Å": "Nb 0.000 0.000 0.000; I -2.299 0.148 1.298; I 2.100 -0.705 -1.444"}}, {"species": "NbI", "name": "niobium monoiodide", "formula": "INb", "spin": "quintet", "⟨S²⟩_in_ωB97M-V": 6.011, "spins_tried": ["singlet", "triplet", "quintet"], "electronic_energies_of_other_low_spins_over_this_one_kJ_per_mol": {"broken-symmetry triplet (a mixture of spins, with ⟨S²⟩ = 2.73 in ωB97M-V)": {"ωB97M-V": 57.8, "PBE0-D3(BJ)": 67.5, "r²SCAN-D4": 62.4, "ωB97M(2)": 63.4}}, "starts_relaxed": {"by the learned potential": 26, "by DFT, until clearly higher": 3}, "in_PBE0-D3(BJ)": {"bonds_to_the_centre": [{"ligand": "I", "count": 1, "distances_Å": {"Nb–I": 2.643}, "bond_order": 1.12, "relaxed_force_constant_N_per_m": 157, "ligand's_intrinsic_charge_e": -0.34}], "centre's_charge_e": {"intrinsic": 0.34, "Bader": 0.55}, "centre's_intrinsic_spin_population": 4.06, "dipole_moment_D": 4.11, "highest_filled_level_eV": -5.37, "orbital_gap_eV": 2.64, "zero_point_energy_kJ_per_mol": 1.3, "entropy_at_298_K_J_per_mol_K": 277, "strongest_harmonic_infrared_bands_[cm⁻¹,km/mol]": [[223, 16]], "atoms_Å": "Nb 0.000 0.000 0.000; I -2.589 0.091 -0.528"}}, {"species": "I", "name": "iodine atom", "formula": "I", "smiles": "[I]", "spin": "doublet", "⟨S²⟩_in_ωB97M-V": 0.753}], "notes_on_the_results": {"doubts": ["ωB97M-V's reaction energy is 30 kJ/mol below CCSD(T)'s 388 (both electronic), so the main value is unsure."]}, "run_times": ["search over shapes, conformers and spins, with the learned potential OrbMol-v2, 2 runs (2 to 3 atoms): 11 to 12 s each on 4 vCPUs (AMD EPYC).", "PBE0-D3(BJ) relaxations and vibrations, in the DFT code, 3 runs (1 to 3 atoms): 6 to 1,824 s each on 4 vCPUs (AMD EPYC).", "single points in four functionals, with PBE0's charges and bond orders, in the DFT code, 5 runs (1 to 3 atoms): 7 to 816 s each on 4 vCPUs (AMD EPYC).", "PBE0 single points without and with spin–orbit coupling, in the DFT code, 3 runs (1 to 3 atoms): 4 to 67 s each on 4 vCPUs (AMD EPYC).", "CCSD(T) in a triple-zeta basis, and MP2 in a quadruple-zeta one, in the DFT code, 2 runs (2 to 3 atoms): 130 to 196 s each on 8 vCPUs (AMD EPYC).", "CCSD(T) in a triple-zeta basis, and MP2 in a quadruple-zeta one, in the DFT code (1 atoms): 5 s on 4 vCPUs (AMD EPYC).", "PBE0-D3(BJ) single points of the two unrelaxed fragments, in the DFT code (2 atoms): 22 s on 4 vCPUs (AMD EPYC)."]}